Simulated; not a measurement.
{"formula": "LiPb2B5O10", "space_group": "P2_1/m", "property": "elastic stiffness", "method": {"name": "r²SCAN, from the stresses under strains of about 1% with the atoms relaxed, at 0 K", "program": "dft", "known_error": "In our tests of r²SCAN on semiconductors and insulators without moments, the bulk modulus was typically 6% from the measured one (167 crystals), and the shear modulus 4%, mostly too high (57)."}, "notes": ["The constants are the independent ones, in Voigt's notation, with x along a and y in the plane of a and b.", "The first three moduli are a polycrystal's, as Hill's means of Reuss's and Voigt's bounds, and they give the sound speeds and the Debye temperature. The hydrostatic bulk modulus is a single crystal's, in the limit of zero pressure. The minimum conductivity is Cahill's estimate of what vibrations alone would carry in the same solid fully disordered, at high temperature, and isn't the crystal's.", "An elastically stable crystal can still have unstable vibrations.", "The values leave out spin–orbit coupling.", "The remaining notes are on the crystal's structure and ground state.", "The gap in r²SCAN is typically 20 to 30% too narrow, by our tests.", "With spin–orbit coupling a gap in r²SCAN is usually too narrow, so it needn't be nearer the real one than the gap without."], "values": {"bulk_modulus_GPa": 58.6, "shear_modulus_GPa": 30.3, "young_modulus_GPa": 77.6, "poisson_ratio": 0.28, "elastically_stable": true, "elastic_constants_GPa": {"C11": 180, "C12": 34.0, "C13": 31.1, "C22": 80.3, "C23": 29.3, "C33": 106, "C44": 29.5, "C55": 15.5, "C66": 34.4, "C15": 5.3, "C25": 4.9, "C35": -5.7, "C46": 5.7}, "density_g_per_cm3": 5.17, "hydrostatic_bulk_modulus_GPa": 55.5, "bulk_modulus_bounds_GPa": [55.5, 61.6], "shear_modulus_bounds_GPa": [26.7, 34.0], "universal_anisotropy_index": 1.5, "bulk_over_shear_modulus": 1.93, "young_moduli_along_x_y_z_GPa": [160, 66.4, 88.7], "linear_compressibilities_along_x_y_z_per_TPa": [2.84, 9.16, 6.0], "longitudinal_sound_speed_km_per_s": 4.37, "transverse_sound_speed_km_per_s": 2.42, "mean_sound_speed_km_per_s": 2.7, "debye_temperature_K": 358, "minimum_lattice_thermal_conductivity_W_per_m_K": 1.0}, "structure": {"cell": {"a": 4.415, "b": 14.066, "c": 6.897, "beta": 107.79}, "sites": [["Li", "2e", 0.0681, 0.25, 0.0225], ["Pb", "4f", 0.392, 0.5814, 0.6898], ["B", "2e", 0.3385, 0.25, 0.4897], ["B", "4f", 0.031, 0.5763, 0.1842], ["B", "4f", 0.4672, 0.1615, 0.8173], ["O", "2e", 0.3063, 0.25, 0.2906], ["O", "2e", 0.4005, 0.25, 0.9002], ["O", "4f", 0.1752, 0.5085, 0.3213], ["O", "4f", 0.1869, 0.6415, 0.1025], ["O", "4f", 0.3015, 0.0805, 0.8805], ["O", "4f", 0.3666, 0.1644, 0.593]], "relaxed_in": "r²SCAN", "starting_structure": "a calculated one from the Materials Cloud three-dimensional crystals database, as copied in the data set Massive Atomic Diversity"}, "ground_state": {"method": "r²SCAN", "program": "dft", "energy_above_hull_meV_per_atom": 0, "magnetic_order": "none"}, "run_times": {"this_property": ["r²SCAN relaxation in a fixed cell for the elastic constants, 9 runs (36 atoms, 60 k-points): from 13 s (1 step) to 66 s (10 steps) on 16 vCPUs (AMD EPYC), summing to 6.0 min."]}}